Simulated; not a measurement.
{"formula": "Na2Pd3O4", "space_group": "Immm", "property": "Bader charges", "method": {"name": "r²SCAN, with Bader's analysis of the density", "program": "our DFT code", "known_error": "In our tests on over 100 crystals, our DFT code's and VASP's mean charges of an element differed by 0.01 e in the median, and by about 0.3 e at most, in perchlorates, where our DFT code's match a calculation with all the electrons."}, "notes": ["A Bader charge is not an oxidation state: in a salt it's usually smaller, and in an alloy it also counts how the atoms share the space.", "Our own script averages the atoms' charges, and gives any maximum of the density on a bond between two like atoms of a non-metal or metalloid to those atoms."], "caution": "The crystal's structure or ground state is in some doubt; see the notes after the results.", "structure": {"cell": {"a": 3.056, "b": 5.467, "c": 13.136}, "sites": [["Na", "4i", 0, 0, 0.2018], ["Pd", "2b", 0, 0.5, 0.5], ["Pd", "4j", 0.5, 0, 0.3932], ["O", "8l", 0, 0.2464, 0.3842]], "relaxed_in": "r²SCAN", "starting_structure": "a calculated one from the Materials Project"}, "values": {"mean_charges_e": {"Na": 0.86, "Pd": 0.79, "O": -1.02}, "mean_basin_volumes_Å3": {"Na": 7.8, "Pd": 15.9, "O": 11.6}}, "ground_state": {"method": "r²SCAN", "program": "our DFT code", "energy_above_hull_meV_per_atom": 0, "magnetic_order": "none"}, "notes_on_the_results": {"notes": ["The remaining notes are on the crystal's structure and ground state.", "In our tests on compounds of Rh, Ir, Pd, Pt or Au with oxygen or a halogen, so narrow a gap in r²SCAN was typically 45 to 65% narrower than HSE06's, which may itself be too wide."]}, "run_times": {"this_property": ["Our DFT code, r²SCAN single point with Bader charges (9 atoms, 432 k-points): 14 s on 4 vCPUs (AMD EPYC)."]}}